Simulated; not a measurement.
{"formula": "TlAgLaCl5", "space_group": "C2/c", "property": "electric field gradients and quadrupole couplings", "method": {"name": "r²SCAN+rVV10", "program": "dft", "known_error": "In our tests on 74 crystals, 83 quadrupole couplings of various elements lay typically 10% from the measured ones, and within 25% four times in five, though small ones can be far off."}, "notes": ["The gradients are for atoms at rest. Vzz is the tensor's principal value of largest size. A coupling is the size of eQVzz/h, for the isotope's tabulated quadrupole moment Q (Stone, IAEA, INDC(NDS)-0833, 2021). A site's number counts its element's sites in the structure's order.", "Spin–orbit coupling is left out, which can move the gradients at and beside Tl. In our tests it moved some heavy elements' by next to nothing, and Bi's in Bi₂Se₃ by over half.", "We haven't compared a gradient at Tl with measurement, so the known error doesn't cover it.", "The remaining notes are on the crystal's structure and ground state.", "r²SCAN+rVV10 puts Cu's and Ag's filled d levels too high, so such a compound's gap is typically 1 to 2 eV too narrow, and can close.", "With spin–orbit coupling a gap in r²SCAN+rVV10 is usually too narrow, so it needn't be nearer the real one than the gap without."], "caution": "The crystal's structure or ground state is in some doubt; see the notes after the results.", "values": {"sites": {"Tl": {"Vzz_1e21_V_per_m2": 9.82, "asymmetry": 0.59}, "Ag": {"Vzz_1e21_V_per_m2": -5.37, "asymmetry": 0.27}, "La": {"Vzz_1e21_V_per_m2": -6.54, "asymmetry": 0.72, "isotope": "139La", "quadrupole_coupling_size_MHz": 32.6, "highest_NQR_line_MHz": 6.6}, "Cl1": {"Vzz_1e21_V_per_m2": -3.57, "asymmetry": 0.29, "Vzz_axis": "at 86° to its shortest bond (to La)", "isotope": "35Cl", "quadrupole_coupling_size_MHz": 7.05, "highest_NQR_line_MHz": 3.57}, "Cl2": {"Vzz_1e21_V_per_m2": 4.7, "asymmetry": 0.66, "Vzz_axis": "at 12° to its shortest bond (to Ag)", "isotope": "35Cl", "quadrupole_coupling_size_MHz": 9.28, "highest_NQR_line_MHz": 4.97}, "Cl3": {"Vzz_1e21_V_per_m2": 6.57, "asymmetry": 0.61, "Vzz_axis": "towards a neighbouring Ag", "isotope": "35Cl", "quadrupole_coupling_size_MHz": 13.0, "highest_NQR_line_MHz": 6.88}}}, "structure": {"cell": {"a": 8.497, "b": 11.808, "c": 9.838, "beta": 104.38}, "sites": [["Tl", "4e", 0, 0.3832, 0.25], ["Ag", "4e", 0, 0.6537, 0.25], ["La", "4a", 0, 0, 0], ["Cl", "4e", 0, 0.1138, 0.25], ["Cl", "8f", 0.1441, 0.1933, 0.6309], ["Cl", "8f", 0.1846, 0.4191, 0.9798]], "relaxed_in": "r²SCAN+rVV10", "starting_structure": "a calculated one from the Alexandria database"}, "ground_state": {"method": "r²SCAN+rVV10", "program": "dft", "energy_above_hull_meV_per_atom": 108, "magnetic_order": "none"}, "notes_on_the_results": {"notes": ["By Löwdin's projections, Cl1's p orbital along the axis of Vzz holds 1.87 electrons, and the two across it 1.78 each on average; Cl2's p orbital along the axis of Vzz holds 1.79 electrons, and the two across it 1.85 each on average; Cl3's p orbital along the axis of Vzz holds 1.78 electrons, and the two across it 1.85 each on average. These counts move charge from anions to cations, so they compare only between sites with like neighbours, and to about 0.03 electron. In our tests an imbalance of under 0.2 electron followed the gradient poorly.", "The remaining notes are on the crystal's structure and ground state.", "The crystal's relaxation moved far from the starting structure."]}, "run_times": {"this_property": ["r²SCAN+rVV10 single point with electric field gradients (16 atoms, 100 k-points): 19 s on 16 vCPUs (Intel Xeon).", "r²SCAN+rVV10 single point (16 atoms, 100 k-points): 23 s on 16 vCPUs (Intel Xeon).", "Together these used 11 vCPU-minutes."]}}